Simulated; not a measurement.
{"property": "capture of carriers at a defect's level", "host": "Hf₀.₅Zr₀.₅O₂ in hafnia's polar orthorhombic form, with Hf and Zr in alternate (001) planes", "formula": "HfZrO4", "space_group": "Pc", "defect": "Al on a site of Hf next to C on a site of O", "symbol": "Al_Hf–C_O", "level": "(+2/+1)", "lies_on": "site 2 of O's 4 kinds (2 Hf and 1 Zr at a mean 2.11 Å in the crystal)", "method": "Every value is calculated by DFT, and not measured, in our plane-wave PAW DFT code. Each is under its method's name: the screened hybrid HSE06; DD-r²SCAN, which is r²SCAN with a share of 1/ε∞ = 0.205 of unscreened exact exchange; the middle-range hybrid HISS; or plain r²SCAN, whose gap is too narrow. The cell has 144 sites, on r²SCAN's lattice, with one mean-value k-point and smooth cutoffs centred on 510 eV (HSE06 and HISS) and 540 eV (DD-r²SCAN and r²SCAN). Each charge's start came from a search of many sites, shapes and spins in r²SCAN and HSE06, on an earlier build. HSE06 relaxed those starts. To find two states that a downhill path joins, one charge's structure is then given the other charge and relaxed. Each method relaxed both states at those spins, and followed each along the line through the minima, with closed shells kept unpolarised. Lower electronic states were searched for at both minima's structures, and not at the other points. The points take a looser SCF tolerance than the default, which moved a test's energy by under 0.2 meV. Where the carrier leaves its orbital on the defect, the difference of the two curves is extended as a straight line. Levels have Kumagai and Oba's correction (Phys. Rev. B 89, 195205), and count from that method's own band edges. The ions beyond the cell are added, as a second vibration that a point charge displaces, to the relaxation energies, Huang–Rhys factors, light, barriers and cross-sections. Cross-sections follow Alkauskas, Yan and Van de Walle (Phys. Rev. B 90, 075202), on each method's anharmonic curves. All take HSE06's electron–phonon coupling with the bands within 26 meV of the edge, uncorrected for the cell's charge, and a point charge's Sommerfeld factor at HSE06's harmonic mean mass. That analysis is by our own code. There is no spin–orbit coupling, dispersion term, vibrational entropy or narrowing of the gap by vibrations.", "lab_check": {"result": "This kind missed most of the marks that were set before it was compared with measurements. Only its levels passed. The figures are HSE06's, mostly for Si, Ge and GaN, and no gate oxide or silicon nitride was checked.", "levels": "Passed in HSE06 and DD-r²SCAN, and missed in the other two. 55 of 57 were found, and missed by 0.13 eV on average (10% of the gap), and by up to 0.67. DD-r²SCAN's missed by 0.13, HISS's by 0.18 and r²SCAN's by 0.28. Differences within a host missed by 0.14 eV, which is 90% of their mean size, though those over 0.2 eV had the right sign in 93% of pairs. The only three in oxides (Ga₂O₃ and ZnO) were all about 0.4 eV too shallow (34 to 71% of their depth). HSE06's gaps of GaN and AlN are 8% too narrow, and the other hybrids' 5 to 16% too wide. Oxides' gaps may be further off.", "relaxation_energies": "Missed. 20 were too large by 0.17 eV on average (53% of the measured mean), as an offset and not a factor, and the other hybrids' were larger still. In GaN about 0.07 eV of that comes from how the measured ones are defined. Changes within a host were good to 28%, and those over 0.1 eV had the right sign in 96% of pairs. Ten phonon energies were 37% too low, largely as they leave out the ions beyond the cell.", "light": "Missed. All 16 energies were too low, by 0.45 eV on average (17%; DD-r²SCAN's missed by 12% and HISS's by 11%) and by up to 1.3 in ZnO, though changes over 0.2 eV within a host all had the right sign. Ten widths in GaN were within 11% on average, but their order was unreliable.", "cross_sections": "Missed badly. 30 of 44 got a value. The 16 that release under three times their relaxation energy were off by a median factor of 10, and by up to 10⁵. The other 14 were off by a median factor of about 6,000, and by up to 10¹⁰ or more, nearly all too low, as were all 7 at attractive centres.", "barriers": "Missed. The cross-sections' own had a value for only 11, which missed by 0.02 eV on average, or as much as their size. Of the 16 classical barriers on the curves, 8 were under 0.1 eV, and the rest were 0.12 to 2.3 eV. So a high barrier or a small cross-section here doesn't show that the real capture is slow."}, "known_error": "A random sample, of 69 levels of 25 defects, was repeated in HSE06 in a cell about twice as large, at one k-point. In gaps over 2 eV the levels moved by 0.3% of the gap on average, the relaxation energies by 1.5% of their mean and the barriers by 5% of theirs. In narrower gaps those were 1.3%, 7% and 27%, the last mostly in a few cases. Cross-sections typically moved under twofold, but at worst by over 10⁵ (in Ge). By the later, fuller set of those repeats, about one in nine distances between the minima, and one in seven Huang–Rhys factors, moved by 10% or more. Searching 26 crossings in all coordinates changed their barriers by about 20% of their mean, and lowered 5 by over 0.1 eV. In a small cell, VASP's HSE06 repeated 172 sums of the two relaxation energies to 0.3% of their mean in the wider gaps, and to 0.5% in the narrower. In one more it ended in another electronic state, and was 55% higher. A barrier that rests on an extended curve is rough. Searching 61 defects again, with three times the random moves, found a lower state at 7 of their 183 stable charges (4%).", "definitions": "Q is the mass-weighted distance along the straight line from the higher charge's minimum (x = 0) to the lower's (x = 1). A charge's relaxation energy is its energy at the other's structure above its own minimum. Its phonon energy is from the cell's curvature along Q about that minimum, and its Huang–Rhys factor counts the phonons in its relaxation. A barrier on the curves is the least classical energy at which the two states meet, with the carrier at its band's edge. Tunnelling or a crossing off the line can make a real activation energy far lower, and a repulsive centre's field adds to it. Marcus's is (released − λ)²/4λ, for the mean relaxation energy λ, where the two are within twofold. A capture is inverted if it releases more than the final charge's relaxation energy. Light's energies are vertical ones, between the level and that band's edge. They're given where they lie in the gap and both charges keep the carrier on the defect, and don't show that it glows. A width is at half height, for a Gaussian. It takes one vibration along the line for all those in the cell, and so is narrower than they would give wherever soft and stiff ones both take part. A cross-section is for direct capture by many phonons alone, into one final structure, and is the coefficient over √(3kT/m), with the density-of-states mass. It leaves out capture through excited or hydrogen-like states, other vibrations, Auger capture and light, so a real one can be far larger. The carrier is taken to be in its band, though many oxides trap holes by themselves. A host's atom between the sites, with an empty site beside it, has sometimes just swung aside by about 1 Å, with its bonds whole. A small v is a vacancy.", "notes_with_values_in_HSE06_unless_they_name_another_method": ["In this host HSE06 traps a hole with no defect, about 0.35 eV from its band's edge. So a defect binds one only by as much as its level is deeper than that.", "Some of these results are doubtful; see the notes after them."], "band_gap_eV": {"HSE06": 5.62, "DD-r²SCAN": 6.33, "HISS": 6.49, "r²SCAN": 4.47}, "level_above_valence_band_eV": {"HSE06": 3.74, "DD-r²SCAN": 4.18, "HISS": 4.46, "r²SCAN": 2.9}, "distance_between_the_minima_u½Å": {"HSE06": 2.59, "DD-r²SCAN": 2.58, "HISS": 2.9, "r²SCAN": 2.44}, "longest_move_of_an_atom_Å": {"HSE06": 0.27, "DD-r²SCAN": 0.27, "HISS": 0.31, "r²SCAN": 0.25}, "part_of_each_relaxation_energy_from_ions_beyond_the_cell_eV": 0.29, "states": [{"charge": 2, "net_spin_μB": 1, "structure_in_HSE06": "One Al lies 0.82 Å from a 7-fold site of Hf, with 4 O at 1.80 to 1.96 Å and 1 C at 1.93 Å. One C lies between the sites, with 2 O at 1.37 to 1.39 Å, 1 Al at 1.93 Å and 1 Hf at 2.90 Å. A 3-fold site of O is empty, 2.67 Å from the Al and 1.73 Å from the C. Those two atoms are 1.93 Å apart.", "relaxation_energy_eV": {"HSE06": 1.28, "DD-r²SCAN": 1.33, "HISS": 1.42, "r²SCAN": 1.2}, "phonon_energy_meV": {"HSE06": 36, "DD-r²SCAN": 37, "HISS": 35, "r²SCAN": 36}, "Huang_Rhys_factor": {"HSE06": 31.0, "DD-r²SCAN": 32.0, "HISS": 36.0, "r²SCAN": 29.0}}, {"charge": 1, "net_spin_μB": 0, "structure_in_HSE06": "One Al lies 0.72 Å from a 7-fold site of Hf, with 4 O at 1.81 to 1.96 Å and 1 C at 1.93 Å. One C lies between the sites, with 2 O at 1.48 to 1.52 Å, 1 Al at 1.93 Å and 1 Hf at 2.88 Å. A 3-fold site of O is empty, 2.59 Å from the Al and 1.47 Å from the C. Those two atoms are 1.93 Å apart.", "relaxation_energy_eV": {"HSE06": 1.11, "DD-r²SCAN": 1.15, "HISS": 1.22, "r²SCAN": 1.01}, "phonon_energy_meV": {"HSE06": 32, "DD-r²SCAN": 33, "HISS": 31, "r²SCAN": 33}, "Huang_Rhys_factor": {"HSE06": 29.0, "DD-r²SCAN": 29.0, "HISS": 34.0, "r²SCAN": 26.0}}], "electron_capture": {"reaction": "Al_Hf–C_O(+2) + e⁻ → Al_Hf–C_O(+1)", "centre": "attractive", "energy_released_eV": {"HSE06": 1.87, "DD-r²SCAN": 2.15, "HISS": 2.04, "r²SCAN": 1.57}, "Marcus's_barrier_eV": {"HSE06": 0.1, "DD-r²SCAN": 0.17, "HISS": 0.1, "r²SCAN": 0.05}, "emitted_light_eV": {"HSE06": 0.77, "DD-r²SCAN": 1.0, "HISS": 0.81, "r²SCAN": 0.56}, "its_width_at_0_K_eV": {"HSE06": 0.5, "DD-r²SCAN": 0.51, "HISS": 0.52}, "absorbed_light_that_frees_the_carrier_eV": {"HSE06": 3.15, "DD-r²SCAN": 3.48, "HISS": 3.46, "r²SCAN": 2.77}, "doubts_on_the_cross_section": "An attractive centre often captures much faster through its hydrogen-like states.", "direct_multiphonon_cross_section_at_300_K_cm²": {"HSE06": 2.4e-15, "DD-r²SCAN": 1.8e-16, "HISS": 2.3e-15, "r²SCAN": 1.2e-14}, "its_range_among_the_hybrids_in_decades": 1.1, "in_HSE06": {"coupling_eV_per_u½Å": 0.019, "coupling_taken_at": "Al_Hf–C_O(+1)", "Sommerfeld_factor_at_300_K": 18.0, "coefficient_at_300_K_cm³_per_s": 2.1e-08, "cross_section_cm²": {"150 K": 2.3e-15, "450 K": 3.3e-15}, "its_activation_energy_near_300_K_eV": 0.01}}, "hole_capture": {"reaction": "Al_Hf–C_O(+1) + h⁺ → Al_Hf–C_O(+2)", "centre": "repulsive", "energy_released_eV": {"HSE06": 3.74, "DD-r²SCAN": 4.18, "HISS": 4.46, "r²SCAN": 2.9}, "Marcus's_barrier_eV": {"HSE06": 1.36, "DD-r²SCAN": 1.74, "HISS": 1.86, "r²SCAN": 0.73}, "emitted_light_eV": {"HSE06": 2.47, "DD-r²SCAN": 2.85, "HISS": 3.04, "r²SCAN": 1.7}, "its_width_at_0_K_eV": {"HSE06": 0.57, "DD-r²SCAN": 0.59, "HISS": 0.59, "r²SCAN": 0.56}, "absorbed_light_that_frees_the_carrier_eV": {"HSE06": 4.85, "DD-r²SCAN": 5.33, "HISS": 5.68, "r²SCAN": 3.91}, "direct_multiphonon_cross_section_at_300_K_cm²": {"HSE06": "under 1e-24", "DD-r²SCAN": "under 1e-24", "HISS": "under 1e-24", "r²SCAN": "under 1e-24"}, "in_HSE06": {"coupling_eV_per_u½Å": 0.0003, "coupling_taken_at": "Al_Hf–C_O(+2)", "Sommerfeld_factor_at_300_K": 0.016}}, "agreement_between_methods": {"the_level_lies": {"in the gap's upper half": "HSE06, DD-r²SCAN, HISS and r²SCAN"}, "the_lower_barrier_on_the_curves_is": {"the electron's": "HSE06, DD-r²SCAN, HISS and r²SCAN"}, "the_electron's_capture_is": {"inverted": "HSE06, DD-r²SCAN, HISS and r²SCAN"}, "the_hole's_capture_is": {"inverted": "HSE06, DD-r²SCAN, HISS and r²SCAN"}, "range_of_λ_among_the_hybrids_as_percent_of_its_mean": 10}, "atoms_in_HSE06": {"orbital_that_takes_the_carrier": "By Löwdin's projections at x = 0.5 and one k-point, which can make like atoms differ, it has 49% on C1 (mostly p), 8% on O1 (mostly p), 8% on Zr1 (mostly d) and 6% on O2 (mostly p), and 2% on the half of the atoms that is furthest from the defect.", "bonds_and_near_distances_that_change_most_Å_from_+2_to_+1": ["O2–C1 1.394 → 1.523", "O1–C1 1.374 → 1.484", "Zr3–O1 2.381 → 2.283", "O11–Zr2 2.206 → 2.282", "Zr4–O7 2.265 → 2.198", "O2–Zr2 2.126 → 2.063"], "columns": "atom | place at x = 0, in Å from the defect's middle | move to x = 1, in Å | moments at x = 0 and 1, in μB | Bader charges likewise", "nearest_atoms": ["Al1 | 0.02 -1.44 0.17 | 0.02 0.10 0.02 | 0.06 0.00 | 2.54 2.52", "C1 | 0.67 0.38 0.33 | -0.18 0.16 -0.10 | 0.48 0.00 | 0.39 -0.26", "O1 | 1.84 0.52 -0.37 | -0.06 0.05 -0.12 | 0.13 0.00 | -1.30 -1.26", "O2 | 0.86 0.59 1.70 | -0.02 -0.02 0.01 | 0.10 0.00 | -1.30 -1.24", "O3 | -1.17 -1.72 1.48 | 0.00 0.01 0.00 | 0.00 0.00 | -1.49 -1.49", "O4 | 1.25 -2.04 -1.07 | -0.01 0.01 0.01 | 0.01 0.00 | -1.49 -1.49", "O5 | -1.38 -1.68 -1.04 | 0.00 -0.01 0.00 | 0.00 0.00 | -1.48 -1.47", "O6 | 1.37 -2.03 1.45 | 0.00 0.02 -0.01 | 0.01 0.00 | -1.46 -1.46", "O7 | -1.36 3.14 -1.02 | -0.01 0.10 0.00 | 0.01 0.00 | -1.41 -1.41", "Hf1 | -2.56 2.10 0.33 | 0.08 -0.01 -0.02 | 0.03 0.00 | 2.75 2.73", "Zr1 | -0.06 2.13 -2.44 | 0.01 -0.03 0.09 | 0.04 0.00 | 2.71 2.69", "O8 | -3.20 0.39 -0.50 | 0.00 -0.01 0.02 | 0.00 0.00 | -1.38 -1.38", "O9 | -0.66 -3.95 -0.45 | -0.02 -0.04 -0.02 | 0.00 0.00 | -1.39 -1.39", "O10 | -1.84 1.04 1.99 | -0.04 0.02 0.04 | 0.01 0.00 | -1.36 -1.36", "Zr2 | -0.15 2.12 2.77 | 0.02 -0.03 -0.07 | 0.02 0.00 | 2.76 2.73", "Zr3 | 2.48 -0.65 -2.34 | -0.03 0.02 0.03 | 0.01 0.00 | 2.76 2.75", "Zr4 | -2.75 4.42 -2.28 | 0.01 0.00 -0.01 | 0.00 0.00 | 2.75 2.75", "O11 | -1.41 3.42 4.03 | 0.00 0.01 0.00 | 0.00 0.00 | -1.38 -1.39"]}, "curves_in_HSE06": {"columns": "x | Q in u½Å | the cell's energy in eV above its own minimum, of Al_Hf–C_O(+2) | of Al_Hf–C_O(+1). Brackets mark a point that the curve leaves out, as one charge's electrons are changing their state there or before it, and a dash one that wasn't obtained.", "points": ["-1.70 | -4.42 | 2.467 | –", "-1.19 | -3.09 | 1.364 | (3.212)", "-0.77 | -1.98 | 0.590 | 2.340", "-0.37 | -0.96 | 0.140 | 1.495", "0.00 | 0.00 | 0.000 | 0.823", "0.25 | 0.65 | 0.064 | 0.469", "0.50 | 1.30 | 0.254 | 0.210", "0.75 | 1.94 | 0.566 | 0.053", "1.00 | 2.59 | 0.993 | 0.000", "1.41 | 3.65 | 1.911 | 0.141", "1.84 | 4.77 | 3.167 | 0.600", "2.28 | 5.92 | 4.711 | 1.400", "2.75 | 7.13 | (6.469) | 2.603"]}, "host_crystal": {"primitive_cell_Å": ["0.0000 5.0511 0.0000", "-0.0077 0.0000 5.0781", "5.2654 0.0000 -0.0080"], "supercell_matrix": [[-2, 1, -1], [1, -2, -1], [-1, -2, 1]], "nearest_image_Å": 12.5, "means_over_directions_in_r²SCAN": {"optical_permittivity": 4.88, "static_permittivity": 23.6, "mean_longitudinal_optical_phonon_meV": 83}, "masses_of_one_band_and_valley_in_HSE06": {"electron": {"density_of_states": 1.8, "harmonic_mean": 1.8}, "hole": {"density_of_states": 2.5, "harmonic_mean": 1.7}}}, "notes_on_the_results": {"notes_with_values_in_HSE06_unless_they_name_another_method": ["In Al_Hf–C_O(+2), C has left its site.", "Al_Hf–C_O(+2) is never the lowest charge (a negative U), by at least 0.00 eV: +3 and 0 are equal at 3.45 eV from the valence band's edge.", "This Al_Hf–C_O(+1) lies 0.29 eV above the lowest that was found at that charge, which lies on site 3 of O's 4 kinds (2 Hf and 2 Zr at a mean 2.19 Å in the crystal). The level between the two charges' lowest states, which needs a change of site, is at 3.46 eV from the valence band's edge.", "In Al_Hf–C_O(+1), C has left its site.", "Al_Hf–C_O(+1) is never the lowest charge (a negative U), by at least 0.01 eV: +3 and 0 are equal at 3.45 eV from the valence band's edge, though their lowest states and its own aren't all on one kind of site."]}, "run_times": ["HSE06 relaxation and search for lower electronic states in our DFT code, 4 runs (144 atoms): 30 to 37 s each on one H100.", "HSE06 in our DFT code: both charges' relaxations, the points of both curves, and the searches for lower electronic states (144 atoms): 250 s on one H100.", "HSE06 relaxation of the perfect supercell, and band edges in the primitive cell, in our DFT code (144 atoms): 24 s on one H200.", "HSE06 electron–phonon couplings with the band edges in our DFT code (144 atoms): 142 s on one H100.", "DD-r²SCAN in our DFT code: both charges' relaxations, the points of both curves, and the searches for lower electronic states (144 atoms): 354 s on one H100.", "DD-r²SCAN relaxation of the perfect supercell, and band edges in the primitive cell, in our DFT code (144 atoms): 24 s on one H200.", "HISS in our DFT code: both charges' relaxations, the points of both curves, and the searches for lower electronic states (144 atoms): 377 s on one H100.", "HISS relaxation of the perfect supercell, and band edges in the primitive cell, in our DFT code (144 atoms): 34 s on one H200.", "r²SCAN in our DFT code: both charges' relaxations, the points of both curves, and the searches for lower electronic states (144 atoms): 1,530 s on 32 vCPUs (Intel Xeon Platinum 8488C).", "r²SCAN relaxation of the perfect supercell, and band edges in the primitive cell, in our DFT code (144 atoms): 17 s on 32 vCPUs (AMD EPYC)."]}